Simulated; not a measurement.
{"formula": "Rb3PrPm2Te6", "space_group": "C2/m", "property": "effective masses", "method": {"name": "r²SCAN+rVV10 without spin–orbit coupling or phonons, as the bare bands' conductivity masses, averaged over each edge's carriers at 300 K", "program": "Our DFT code and BoltzTraP2 26.3.1", "known_error": "We have no test with 4f electrons in the core, and in our tests against HSE06 with spin–orbit coupling, r²SCAN's mean masses were 8% off for the electrons of 12 semiconductors and 13% off for the holes of nine, which were mostly too light."}, "notes": ["A carrier's mass is the harmonic mean over directions.", "The distance to the next band is the least at one k-point, among the states within 0.1 eV of the edge.", "Spin–orbit coupling on its heavy atoms can change the masses markedly.", "Real 4f levels, which are left out, can lie within the gap, and then take the place of a band edge.", "Spin–orbit coupling splits a degenerate valence top, and can make the holes' density-of-states mass lighter.", "Coordinates of k are in the reciprocal axes of the conventional cell.", "The remaining notes are on the crystal's structure and ground state.", "Pr and Pm are calculated as trivalent, with their 4f electrons held in the core, so those moments and levels are left out. Their PAW files are pslibrary's, regenerated with an added f projector that was set by agreement with VASP.", "The gap in r²SCAN+rVV10 is typically 20 to 30% too narrow, by our tests.", "With spin–orbit coupling a gap in r²SCAN+rVV10 is usually too narrow, so it needn't be nearer the real one than the gap without.", "The ground state's values with spin–orbit coupling are our DFT code's without it, plus the changes that VASP finds in r²SCAN, since our DFT code can't add it with our PAW files that hold 4f electrons in the core."], "caution": "The crystal's structure or ground state is in some doubt; see the notes after the results.", "structure": {"cell": {"a": 7.968, "b": 13.801, "c": 8.857, "beta": 107.45}, "sites": [["Rb", "2a", 0, 0, 0], ["Rb", "4g", 0, 0.3344, 0], ["Pr", "2d", 0, 0.5, 0.5], ["Pm", "4h", 0, 0.1668, 0.5], ["Te", "4i", 0.2324, 0, 0.7075], ["Te", "8j", 0.2377, 0.3317, 0.708]], "relaxed_in": "r²SCAN+rVV10", "starting_structure": "a calculated one from the Alexandria database"}, "values": {"electron_mass_mₑ": 0.49, "electron_masses_by_direction_mₑ": {"along b": 0.42, "along a": 0.42, "normal to the ab plane": 0.72}, "electron_density_of_states_mass_mₑ": 1.3, "effective_density_of_conduction_states_at_300_K_per_cm3": 3.7e+19, "conduction_bottom_at": "zone-boundary point k = (0, 1, 0)", "distance_to_the_next_conduction_band_eV": 0.21, "hole_mass_mₑ": 0.55, "hole_masses_by_direction_mₑ": {"along b": 0.39, "along a": 0.4, "normal to the ab plane": 2.3}, "hole_density_of_states_mass_mₑ": 1.1, "effective_density_of_valence_states_at_300_K_per_cm3": 2.8e+19, "valence_top_at": "Γ", "distance_to_the_next_valence_band_eV": 0.0}, "ground_state": {"method": "r²SCAN+rVV10", "program": "our DFT code", "energy_above_hull_meV_per_atom": 0, "magnetic_order_without_4f_moments": "none"}, "notes_on_the_results": {"notes": ["Two bands meet at the valence top, to within 5 meV.", "The remaining notes are on the crystal's structure and ground state.", "The ground state's band edges weren't searched for again with spin–orbit coupling, so its gap with that may be too wide."]}, "run_times": {"this_property": ["Our DFT code, r²SCAN+rVV10 single point with band energies, 6 runs (12 atoms, 3×3×3 k-mesh): from 16 s (bands at 38 k-points) to 38 s (bands at 320 k-points) on 16 vCPUs (Intel Xeon), summing to 2.8 min.", "BoltzTraP2, band interpolation and Boltzmann transport (12 atoms, 6 bands, 775 irreducible k-points): 16 s on 4 vCPUs (AMD EPYC).", "Together these used 46 vCPU-minutes."]}}